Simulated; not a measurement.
{"formula": "HfTi2IrAu2Al3", "space_group": "Amm2", "property": "orbital make-up of the electronic states", "method": {"name": "r²SCAN, with Löwdin's projections of the states", "program": "our DFT code", "known_error": "In our tests on 61 crystals, our DFT code and VASP agreed within 0.05 eV on a centre and 1 point on a share nine times in ten, but another choice of orbitals often changes a share by 10 to 60% of itself, and typically moves a centre by 0.1 eV, or by 0.3 for an early metal's d and 0.7 for a metal's p."}, "notes": ["Our DFT code projects the states on free atoms' orbitals, made orthogonal by Löwdin's method, and our own script averages over energy, so counts and shares are approximate.", "A shell's centre is the mean energy of the middle 80% of its filled states, over all its element's atoms, and its marks are the means around their 10% and 90% points. Its count includes its share of the bonds, so a formally empty shell has one too.", "Energies are from the Fermi level, and states are counted down to −12 eV, or −17 for Hf 5d, Ti 3d and Al 3p. A shell may have gaps between its marks, so its centre is a mean and needn't be a level. Weight in a distant band can pull a mark far out, and the centre too.", "Densities of states are of both spins, and are converged to about 5%, except beside narrow peaks and in dips. Those at the Fermi level are averaged over about 0.1 eV, so beside a steep edge they take in its tail.", "The rest of the states lies in shells that aren't named, such as most elements' outer s, or in no orbital, as between the atoms. Most metals' empty p shells aren't projected on, so their neighbours' counts and shares take in part of that weight.", "These states are calculated without spin–orbit coupling, which would split Au 5d, Hf 5d and Ir 5d."], "structure": {"cell": {"a": 4.038, "b": 11.472, "c": 6.562}, "sites": [["Hf", "2a", 0, 0, 0], ["Ti", "4d", 0, 0.2023, 0.389], ["Ir", "2a", 0, 0, 0.5816], ["Au", "4e", 0.5, 0.1698, 0.0908], ["Al", "2b", 0.5, 0, 0.3451], ["Al", "4e", 0.5, 0.1217, 0.7097]], "relaxed_in": "r²SCAN", "starting_structure": "a calculated one from the Open Quantum Materials Database"}, "values": {"filled_shells": {"Hf 5d": {"electrons_per_atom": 3.1, "centre_eV": -2.54, "lower_mark_eV": -6.4, "upper_mark_eV": -0.3}, "Ti 3d": {"electrons_per_atom": 2.8, "centre_eV": -1.63, "lower_mark_eV": -5.4, "upper_mark_eV": -0.2}, "Ir 5d": {"electrons_per_atom": 8.1, "centre_eV": -3.5, "lower_mark_eV": -5.0, "upper_mark_eV": -1.8}, "Au 5d": {"electrons_per_atom": 9.5, "centre_eV": -5.78, "lower_mark_eV": -6.6, "upper_mark_eV": -4.5}, "Al 3p": {"electrons_per_atom": 2.5, "centre_eV": -3.52, "lower_mark_eV": -7.3, "upper_mark_eV": -0.6}}, "states_at_the_fermi_level_per_eV_per_atom": 0.53, "mean_states_per_eV_per_atom_in_ranges_from_the_fermi_level": {"−1.5 to 0 eV": 0.7, "−0.3 to 0 eV": 0.68, "0 to 0.3 eV": 0.46, "0 to 1.5 eV": 0.68}, "shares_at_the_fermi_level_percent": {"Ti 3d": 49, "Al 3p": 16, "Hf 5d": 15, "Ir 5d": 5, "Au 5d": 5, "the rest": 10}, "states_at_the_fermi_level_per_eV_per_atom_of_its_element": {"Hf 5d": 0.72, "Ti 3d": 1.17, "Ir 5d": 0.26, "Au 5d": 0.12, "Al 3p": 0.26}}, "ground_state": {"method": "r²SCAN", "program": "our DFT code", "energy_above_hull_meV_per_atom": 20, "magnetic_order": "none"}, "notes_on_the_results": {"notes": ["Within 1.5 eV of the Fermi level the density of states, per eV and atom and averaged over about 0.1 eV, is highest (1.16) at +0.90 eV. Within 1.5 eV of the Fermi level it is lowest (0.27) at +0.55 eV."]}, "run_times": {"this_property": ["Our DFT code, r²SCAN single point with density of states (9 atoms, 324 k-points, 2,304-point k-mesh for the density of states): 43 s on 16 vCPUs (AMD EPYC)."]}}